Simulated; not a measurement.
{"formula": "LaZn11", "space_group": "I4_1/amd", "property": "relaxed structure and formation energy", "method": {"name": "r²SCAN", "program": "dft", "known_error": "On alloys and other crystals with few anions or none in our tests, it missed measured formation enthalpies by 0.05 eV per atom and volumes by 1.5% on average. Its competing phases and elements may have used one too. Put on one zero, their energies agreed within 0.13 meV per atom in nine of ten, but about one magnetic run in fifty ended in another state."}, "notes": ["A learned potential took the relaxation's first steps, and DFT finished it. No distortion of lower symmetry was looked for, except any that an order of spins or orbitals brings, so the crystal may be unstable against one.", "The hull is built from a list of measured and predicted phases of these elements, in the same method. Most of those were relaxed by a learned potential and then loosely by DFT, which in a few left the potential's cell as it was.", "The states at the Fermi level are averaged over about 0.1 eV.", "A label such as Zn1 counts that element's sites, in the structure's order.", "The formation energy is relative to double hcp La and hcp Zn."], "caution": "Some of these results are doubtful; see the notes after them.", "structure": {"origin_choice": 2, "cell": {"a": 10.544, "c": 6.796}, "sites": [["La", "4a", 0, 0.75, 0.125], ["Zn", "4b", 0, 0.25, 0.375], ["Zn", "8d", 0, 0, 0.5], ["Zn", "32i", 0.1227, 0.0439, 0.1801]], "relaxed_in": "r²SCAN", "before_relaxation": {"source": "a calculated one from the Materials Project", "space_group": "I4_1/amd", "origin_choice": 2, "cell": {"a": 10.551, "c": 6.795}, "sites": [["La", "4a", 0, 0.75, 0.125], ["Zn", "4b", 0, 0.25, 0.375], ["Zn", "8d", 0, 0, 0.5], ["Zn", "32i", 0.1227, 0.0443, 0.1794]]}}, "values": {"formation_energy_eV_per_atom": -0.268, "energy_above_hull_meV_per_atom": 0, "cohesive_energy_eV_per_atom": 1.94, "band_gap_eV": 0.0, "states_at_fermi_level_per_eV_per_atom": 0.25, "unenhanced_sommerfeld_coefficient_mJ_per_K2_per_mol_of_atoms": 0.59, "density_g_per_cm3": 7.54, "volume_Å3_per_atom": 15.74, "magnetic_order": "none", "dimensions_of_bonding": 3, "is_polar": false, "nearest_neighbours_Å": {"Zn–Zn": 2.57, "La–Zn": 3.27}, "neighbours": {"La": "22 Zn at 3.27 to 3.67 Å", "Zn1": "12 Zn (4 at 2.77 and 8 at 2.85 Å) and 2 La at 3.40 Å", "Zn2": "10 Zn (4 at 2.57, 4 at 2.60 and 2 at 2.77 Å) and 2 La at 3.67 Å", "Zn3": "10 Zn at 2.57 to 2.93 Å and 2 La at 3.27 and 3.38 Å"}, "lowest_mixture_of_other_formulas": [{"formula": "LaZn13", "space_group": "Fm-3c", "share_of_atoms": 0.648, "formation_energy_eV_per_atom": -0.249, "structure_is_from": "the Materials Project"}, {"formula": "La2Zn17", "space_group": "R-3m", "share_of_atoms": 0.352, "formation_energy_eV_per_atom": -0.298, "structure_is_from": "the Materials Project"}], "energy_above_that_mixture_meV_per_atom": -2}, "measured": ["The measured enthalpy of formation is −0.222 ± 0.024 eV per atom, at 298 K, by solution calorimetry in tin, taken here to be of the form with space group I4_1/amd (quoted by Berche et al., The Open Thermodynamics Journal, 2009).", "The measured Sommerfeld coefficient is 10.3 mJ/K² per mole of formula units (quoted by Blake et al., arXiv:1612.01940, 2016).", "A measured enthalpy of formation is usually for about 298 K, and from the elements in their standard states. It includes zero-point motion and the heat that the compound and its elements take up from 0 K, which a calculated formation energy leaves out.", "Measured: Sommerfeld coefficient 0.858 mJ/(K² mol of atoms).", "Measured: density 7.27 g/cm³ (BaCd11 type, X-ray density, X-ray powder diffraction).", "Measured: formation enthalpy -257 kJ/mol (give or take 0.024, at 298 K, by solution calorimetry in tin)."], "notes_on_the_results": {"notes": ["Learned potentials relaxed some other structures of this formula and put them higher, and DFT didn't calculate them, so one may still be lower. The nearest is in space group Pm-3m, and is estimated to lie about 35 meV per atom higher.", "The relaxed crystal is itself among the listed phases, one from the Materials Project, and the Materials Project or the COD lists a sample in its space group.", "No lower state came from starting with parallel spins."]}, "run_times": {"relaxation_and_ground_state": ["The learned potential PET-MAD, first guess at the structure, which DFT may not use (24 atoms): 17 s on 4 vCPUs (Intel Xeon).", "r²SCAN single point, 2 runs (24 atoms): 17 s (32 k-points, spin-polarised) and 17 s (96 k-points, light settings) on 4 vCPUs.", "r²SCAN single point, 3 runs (24 atoms): from 11 s (96 k-points, spin-polarised, light settings) to 14 s (256 k-points) on 16 vCPUs (AMD EPYC), summing to 36 s.", "r²SCAN relaxation (24 atoms, 96 k-points, 5 steps): 11 s on 16 vCPUs (AMD EPYC).", "r²SCAN single point with band energies (24 atoms, 160 k-points, bands at 81 k-points): 22 s on 16 vCPUs (AMD EPYC).", "Together these used 22 vCPU-minutes."]}}